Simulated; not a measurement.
{"formula": "MgAg2Ga", "space_group": "P4/mmm", "property": "Bader charges", "method": {"name": "r²SCAN, with Bader's analysis of the density", "program": "our DFT code", "known_error": "In our tests on over 100 crystals, our DFT code's and VASP's mean charges of an element differed by 0.01 e in the median, and by about 0.3 e at most, in perchlorates, where our DFT code's match a calculation with all the electrons."}, "notes": ["A Bader charge is not an oxidation state: in a salt it's usually smaller, and in an alloy it also counts how the atoms share the space.", "Our own script averages the atoms' charges, and gives any maximum of the density on a bond between two like atoms of a non-metal or metalloid to those atoms.", "Electrons between the atoms, as in an electride, count as an atom's unless the density has a maximum there."], "caution": "The crystal's structure or ground state is in some doubt; see the notes after the results.", "structure": {"cell": {"a": 3.368, "c": 6.145}, "sites": [["Mg", "1a", 0, 0, 0], ["Ag", "2h", 0.5, 0.5, 0.2533], ["Ga", "1b", 0, 0, 0.5]], "relaxed_in": "r²SCAN", "starting_structure": "a calculated one from the Open Quantum Materials Database"}, "values": {"mean_charges_e": {"Mg": 1.58, "Ag": -0.8, "Ga": 0.02}, "mean_basin_volumes_Å3": {"Mg": 6.0, "Ag": 23.2, "Ga": 17.3}}, "ground_state": {"method": "r²SCAN", "program": "our DFT code", "energy_above_hull_meV_per_atom": 42, "magnetic_order": "none"}, "notes_on_the_results": {"notes": ["The remaining notes are on the crystal's structure and ground state.", "Another structure of this formula, one from the Materials Project in space group Fm-3m, lies 34 meV per atom below the crystal."]}, "run_times": {"this_property": ["Our DFT code, r²SCAN single point with Bader charges (4 atoms, 3,072 k-points): 22 s on 4 vCPUs (Intel Xeon)."]}}